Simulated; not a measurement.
{"pair": "Ag–Cd", "atomic_numbers": [47, 48], "series": ["Short-range repulsion between Ag and another atom", "Short-range repulsion between Cd and another atom"], "about": "The energy of two neutral atoms as they're pushed together, over that of the separate atoms in the same method. It sets how an ion scatters and slows in plasma etching, sputtering and implantation. Each value is that of the lowest electronic state found with the nuclei at rest. A real collision can be too fast to stay in that state, and can eject electrons, and in a solid the neighbours change the last few eV.", "method": "All-electron calculations in PySCF, spin-unrestricted, with scalar relativity (spin-free X2C), Gaussian nuclei, density fitting and no spin–orbit coupling. The basis is Dyall's uncontracted all-electron triple-zeta one, to which we added even-tempered diffuse functions, and d and f functions in its gaps. It has no counterpoise correction. Of the functionals, r²SCAN is the main one, and only ωB97M-V has a term for dispersion.", "search": "At each distance r²SCAN searched the spins and the numbers of filled σ, π, δ and φ orbitals, in the like double-zeta basis, with real orbitals and the symmetry C2v. It moved one electron at a time, tried the neighbouring distances' configurations and orbitals, and tried opposite spins on the two atoms. The other methods ranked up to twelve of its configurations within 2 eV of its lowest, in that basis. Its own lowest few and each of theirs were then run in the triple-zeta basis, where each method gives its lowest. They all start from r²SCAN's orbitals, so they can miss a state that it puts higher or lacks, as where Hartree–Fock would part the two spins further, or slide into another of the same symmetry. No solution's stability was tested, so one may be a saddle point, and too high. For each free atom, up to eight within 2 eV were run in every method. A d-block atom was also run from every high-spin filling of its s and d orbitals, and of their hybrids. Under about 100 eV, Hartree–Fock then made a like search of its own for the pair, and gives the lower of its two results. MP2 and CCSD(T) weren't run on that search's states.", "correlated_methods": "CCSD(T) is unrestricted MP2 in the triple-zeta basis, plus the difference between CCSD(T) and MP2 in the double-zeta one, without its highest empty orbitals. For the pair it's the lowest over the configurations that are lowest in r²SCAN, ωB97M-V or MP2. A run with an amplitude over 0.6 has broken down, and isn't counted, for the pair or for an atom. CCSD(T) also needs the same Hartree–Fock determinant in both bases. So under 100 eV it isn't given where a jump in the difference between their MP2 correlation energies suggests otherwise, as at about 0.2% of points. MP2 and CCSD(T) correlate the outer 23 of the 95 electrons, and are given only at distances where a gap still lies between those and the rest. In MP2 tests of four heavy pairs that freeze shallow shells, that raised the repulsion by up to 4% at 20 to 110 eV, and by up to 16% at a few eV.", "formulas": "ZBL, Kr–C and Molière aren't calculations of this pair. They're the general screened Coulomb formulas that simulators of sputtering and implantation use, with the last two on Firsov's screening length, as in SDTrimSP's manual (Mutzke et al., report IPP 2019-02).", "numerical_checks": "A sample of 89 pairs was searched again, about twice as widely. Atoms with open d shells are the hardest to search, and there is one such atom in 39 of those pairs, and two in 14. Of the sample's 1845 distances, the second search was over 0.05 eV lower at 5 (at worst by 0.08 eV, for Mg–La at 2.2 Å, or 4% of its energy of 2.11 eV), and the first at 4 (at worst by 0.12 eV, for Br–Zr at 2 Å, or 7.1% of its energy of -1.67 eV). At 24 test geometries of 12 pairs, a much finer grid, exact integrals on the same density, and dropping fewer nearly dependent functions each moved r²SCAN's repulsion by at most 0.004 eV, and at most 0.7%.", "lab_check": "This sort of pair hasn't been checked against measurements, which we have only for pairs of noble gases. Pairs of noble gases missed our check against 26 curves of 14 pairs, which were fitted to the scattering of fast beams between 1954 and 1974, and mostly come from one review (Leonas, Sov. Phys. Usp. 15, 266 (1973)). At the middles of those curves, from 0.4 to 78 eV, r²SCAN's closest approach is off by a mean 5.4% (the mark was 5%, the signed mean is +3.7% and the worst 13%), CCSD(T)'s by 5.4% and the ZBL formula's by 9.7%. In its changes between pairs, of a mean 0.61 Å, r²SCAN is off by 21% (the mark was a third), with the right sign in 219 of the 222 over 0.1 Å.", "doubts": ["Some of these results are doubtful; see the notes after them."], "free_atoms_in_r²SCAN": {"Ag": {"spin": 1, "highest_filled_level_eV": -4.94}, "Cd": {"spin": 0, "highest_filled_level_eV": -5.84}}, "energies_eV": [{"distance_Å": 0.35, "r²SCAN": 8727.4, "LDA": 8702.9, "PBE0": 8721.8, "ωB97M-V": 8727.3, "Hartree–Fock": 8740.9, "ZBL": 8826.1, "Kr–C": 8233.1, "Molière": 9251.4}, {"distance_Å": 0.4, "r²SCAN": 6008.5, "LDA": 5987.1, "PBE0": 6004.4, "ωB97M-V": 6008.7, "Hartree–Fock": 6020.9, "ZBL": 6096.6, "Kr–C": 5654.3, "Molière": 6643.0}, {"distance_Å": 0.45, "r²SCAN": 4331.5, "LDA": 4314.4, "PBE0": 4328.8, "ωB97M-V": 4332.4, "Hartree–Fock": 4343.5, "ZBL": 4329.8, "Kr–C": 3986.7, "Molière": 4873.4}, {"distance_Å": 0.5, "r²SCAN": 3219.9, "LDA": 3206.9, "PBE0": 3218.2, "ωB97M-V": 3221.2, "Hartree–Fock": 3229.7, "ZBL": 3145.0, "Kr–C": 2872.7, "Molière": 3632.0}, {"distance_Å": 0.6, "r²SCAN": 1838.5, "LDA": 1827.2, "PBE0": 1836.8, "ωB97M-V": 1839.2, "Hartree–Fock": 1848.4, "ZBL": 1748.7, "Kr–C": 1571.4, "Molière": 2085.8}, {"distance_Å": 0.7, "r²SCAN": 1050.3, "LDA": 1042.0, "PBE0": 1049.0, "ωB97M-V": 1051.2, "Hartree–Fock": 1057.2, "ZBL": 1024.9, "Kr–C": 906.4, "Molière": 1235.5}, {"distance_Å": 0.8, "r²SCAN": 623.4, "LDA": 617.6, "PBE0": 622.8, "ωB97M-V": 624.3, "Hartree–Fock": 628.4, "ZBL": 624.6, "Kr–C": 543.4, "Molière": 747.8}, {"distance_Å": 0.9, "r²SCAN": 390.5, "LDA": 386.6, "PBE0": 390.6, "ωB97M-V": 391.9, "Hartree–Fock": 394.8, "MP2": 394.2, "CCSD(T)": 394.6, "ZBL": 392.6, "Kr–C": 335.1, "Molière": 459.9}, {"distance_Å": 1.0, "r²SCAN": 252.7, "LDA": 249.7, "PBE0": 253.1, "ωB97M-V": 254.2, "Hartree–Fock": 257.1, "MP2": 254.7, "CCSD(T)": 255.4, "ZBL": 253.2, "Kr–C": 211.0, "Molière": 286.4}, {"distance_Å": 1.1, "r²SCAN": 165.2, "LDA": 162.8, "PBE0": 165.6, "ωB97M-V": 166.5, "Hartree–Fock": 168.7, "MP2": 166.6, "CCSD(T)": 167.2, "ZBL": 167.0, "Kr–C": 134.9, "Molière": 180.2}, {"distance_Å": 1.2, "r²SCAN": 109.7, "LDA": 107.3, "PBE0": 110.2, "ωB97M-V": 110.8, "Hartree–Fock": 112.9, "MP2": 110.7, "CCSD(T)": 111.4, "ZBL": 112.4, "Kr–C": 87.33, "Molière": 114.3}, {"distance_Å": 1.3, "r²SCAN": 72.39, "LDA": 70.37, "PBE0": 72.99, "ωB97M-V": 73.55, "Hartree–Fock": 76.43, "MP2": 73.14, "CCSD(T)": 73.88, "ZBL": 77.03, "Kr–C": 57.06, "Molière": 73.02}, {"distance_Å": 1.4, "r²SCAN": 47.15, "LDA": 45.47, "PBE0": 47.66, "ωB97M-V": 48.16, "Hartree–Fock": 50.37, "MP2": 47.21, "CCSD(T)": 47.99, "ZBL": 53.67, "Kr–C": 37.56, "Molière": 46.93}, {"distance_Å": 1.5, "r²SCAN": 30.29, "LDA": 28.95, "PBE0": 30.79, "ωB97M-V": 31.19, "Hartree–Fock": 32.93, "MP2": 30.25, "CCSD(T)": 30.92, "ZBL": 37.97, "Kr–C": 24.88, "Molière": 30.31}, {"distance_Å": 1.6, "r²SCAN": 19.3, "LDA": 18.19, "PBE0": 19.77, "ωB97M-V": 20.09, "Hartree–Fock": 21.56, "MP2": 19.22, "CCSD(T)": 19.8, "ZBL": 27.23, "Kr–C": 16.56, "Molière": 19.66}, {"distance_Å": 1.8, "r²SCAN": 7.443, "LDA": 6.658, "PBE0": 7.878, "ωB97M-V": 8.084, "Hartree–Fock": 9.25, "MP2": 7.403, "CCSD(T)": 7.85, "ZBL": 14.51, "Kr–C": 7.433, "Molière": 8.371}, {"distance_Å": 2.0, "r²SCAN": 2.436, "LDA": 1.846, "PBE0": 2.811, "ωB97M-V": 2.939, "Hartree–Fock": 3.922, "MP2": 2.472, "CCSD(T)": 2.799, "ZBL": 8.043, "Kr–C": 3.38, "Molière": 3.608}, {"distance_Å": 2.2, "r²SCAN": 0.386, "LDA": -0.07, "PBE0": 0.694, "ωB97M-V": 0.769, "Hartree–Fock": 1.596, "MP2": 0.491, "CCSD(T)": 0.715, "ZBL": 4.594, "Kr–C": 1.553, "Molière": 1.571}, {"distance_Å": 2.4, "r²SCAN": -0.378, "LDA": -0.738, "PBE0": -0.136, "ωB97M-V": -0.093, "Hartree–Fock": 0.591, "MP2": -0.221, "CCSD(T)": -0.083, "ZBL": 2.685, "Kr–C": 0.719, "Molière": 0.69}, {"distance_Å": 2.6, "r²SCAN": -0.591, "LDA": -0.88, "PBE0": -0.404, "ωB97M-V": -0.379, "Hartree–Fock": 0.176, "MP2": -0.4, "CCSD(T)": -0.33, "ZBL": 1.597, "Kr–C": 0.336, "Molière": 0.305}], "closest_approach": {"about": "The turning point of a head-on collision with that energy in the centre-of-mass frame, by interpolating each method's energies.", "values": [{"energy_eV": 1, "distance_Å": {"r²SCAN": 2.117, "LDA": 2.066, "PBE0": 2.156, "ωB97M-V": 2.167, "Hartree–Fock": 2.297, "MP2": 2.126, "CCSD(T)": 2.158, "ZBL": 2.785, "Kr–C": 2.314, "Molière": 2.309}, "formulas'_errors_in_%_of_r²SCAN's_distance": {"ZBL": 31.5, "Kr–C": 9.3, "Molière": 9.1}, "of_the_methods_but_Hartree–Fock": {"spread_in_%_of_r²SCAN's_distance": 4.8, "against_ZBL": "all stop the atoms closer together"}}, {"energy_eV": 3, "distance_Å": {"r²SCAN": 1.966, "LDA": 1.933, "PBE0": 1.988, "ωB97M-V": 1.996, "Hartree–Fock": 2.061, "MP2": 1.968, "CCSD(T)": 1.988, "ZBL": 2.358, "Kr–C": 2.03, "Molière": 2.044}, "formulas'_errors_in_%_of_r²SCAN's_distance": {"ZBL": 19.9, "Kr–C": 3.3, "Molière": 4.0}, "of_the_methods_but_Hartree–Fock": {"spread_in_%_of_r²SCAN's_distance": 3.2, "against_ZBL": "all stop the atoms closer together"}}, {"energy_eV": 10, "distance_Å": {"r²SCAN": 1.74, "LDA": 1.722, "PBE0": 1.749, "ωB97M-V": 1.754, "Hartree–Fock": 1.782, "MP2": 1.739, "CCSD(T)": 1.749, "ZBL": 1.925, "Kr–C": 1.726, "Molière": 1.758}, "formulas'_errors_in_%_of_r²SCAN's_distance": {"ZBL": 10.6, "Kr–C": -0.8, "Molière": 1.0}, "of_the_methods_but_Hartree–Fock": {"spread_in_%_of_r²SCAN's_distance": 1.9, "against_ZBL": "all stop the atoms closer together"}}, {"energy_eV": 30, "distance_Å": {"r²SCAN": 1.502, "LDA": 1.492, "PBE0": 1.506, "ωB97M-V": 1.509, "Hartree–Fock": 1.522, "MP2": 1.502, "CCSD(T)": 1.507, "ZBL": 1.57, "Kr–C": 1.454, "Molière": 1.502}, "formulas'_errors_in_%_of_r²SCAN's_distance": {"ZBL": 4.5, "Kr–C": -3.2, "Molière": 0.0}, "of_the_methods_but_Hartree–Fock": {"spread_in_%_of_r²SCAN's_distance": 1.1, "against_ZBL": "all stop the atoms closer together"}}, {"energy_eV": 100, "distance_Å": {"r²SCAN": 1.222, "LDA": 1.217, "PBE0": 1.224, "ωB97M-V": 1.225, "Hartree–Fock": 1.231, "MP2": 1.225, "CCSD(T)": 1.226, "ZBL": 1.23, "Kr–C": 1.169, "Molière": 1.23}, "formulas'_errors_in_%_of_r²SCAN's_distance": {"ZBL": 0.7, "Kr–C": -4.4, "Molière": 0.6}, "of_the_methods_but_Hartree–Fock": {"spread_in_%_of_r²SCAN's_distance": 0.8, "against_ZBL": "all stop the atoms closer together"}}, {"energy_eV": 300, "distance_Å": {"r²SCAN": 0.96, "LDA": 0.957, "PBE0": 0.96, "ωB97M-V": 0.961, "Hartree–Fock": 0.964, "MP2": 0.962, "CCSD(T)": 0.963, "ZBL": 0.961, "Kr–C": 0.924, "Molière": 0.99}, "formulas'_errors_in_%_of_r²SCAN's_distance": {"ZBL": 0.1, "Kr–C": -3.8, "Molière": 3.1}, "of_the_methods_but_Hartree–Fock": {"spread_in_%_of_r²SCAN's_distance": 0.5, "against_ZBL": "they disagree on the sign"}}, {"energy_eV": 1000, "distance_Å": {"r²SCAN": 0.709, "LDA": 0.708, "PBE0": 0.709, "ωB97M-V": 0.709, "Hartree–Fock": 0.71, "ZBL": 0.705, "Kr–C": 0.682, "Molière": 0.742}, "formulas'_errors_in_%_of_r²SCAN's_distance": {"ZBL": -0.6, "Kr–C": -3.9, "Molière": 4.6}, "of_the_methods_but_Hartree–Fock": {"spread_in_%_of_r²SCAN's_distance": 0.2, "against_ZBL": "all stop the atoms farther apart"}}, {"energy_eV": 3000, "distance_Å": {"r²SCAN": 0.512, "LDA": 0.511, "PBE0": 0.512, "ωB97M-V": 0.512, "Hartree–Fock": 0.513, "ZBL": 0.508, "Kr–C": 0.4932, "Molière": 0.534}, "formulas'_errors_in_%_of_r²SCAN's_distance": {"ZBL": -0.9, "Kr–C": -3.7, "Molière": 4.2}, "of_the_methods_but_Hartree–Fock": {"spread_in_%_of_r²SCAN's_distance": 0.2, "against_ZBL": "all stop the atoms farther apart"}}]}, "momentum_transfer_cross_section": {"about": "The classical scattering integral of 1 − cos θ over the impact area, at that energy in the centre-of-mass frame, by our own quadrature. A calculated curve counts only where it's positive, so the pair's attraction is left out. The nuclear stopping is the energy that the moving atom loses to one at rest, integrated over the impact area, and so is that area times half its loss in a head-on collision. It's for the elements' mean masses, and leaves out electronic stopping.", "values": [{"energy_eV": 100, "area_Å²": {"r²SCAN": 5.37, "LDA": 5.32, "PBE0": 5.38, "ωB97M-V": 5.4, "Hartree–Fock": 5.46, "MP2": 5.38, "CCSD(T)": 5.4, "ZBL": 5.5, "Kr–C": 4.9, "Molière": 5.35}, "formulas'_errors_in_%_of_r²SCAN's_area": {"ZBL": 2.4, "Kr–C": -8.8, "Molière": -0.3}, "nuclear_stopping": {"Ag on Cd": {"energy_in_the_laboratory_eV": 196, "eV_Å²": {"r²SCAN": 526.0, "ZBL": 538.0}}, "Cd on Ag": {"energy_in_the_laboratory_eV": 204, "eV_Å²": {"r²SCAN": 548.0, "ZBL": 561.0}}}}, {"energy_eV": 300, "area_Å²": {"r²SCAN": 3.44, "LDA": 3.42, "PBE0": 3.44, "ωB97M-V": 3.45, "Hartree–Fock": 3.46, "MP2": 3.45, "CCSD(T)": 3.46, "ZBL": 3.42, "Kr–C": 3.15, "Molière": 3.56}, "formulas'_errors_in_%_of_r²SCAN's_area": {"ZBL": -0.5, "Kr–C": -8.5, "Molière": 3.7}, "nuclear_stopping": {"Ag on Cd": {"energy_in_the_laboratory_eV": 588, "eV_Å²": {"r²SCAN": 1010.0, "ZBL": 1000.0}}, "Cd on Ag": {"energy_in_the_laboratory_eV": 613, "eV_Å²": {"r²SCAN": 1050.0, "ZBL": 1050.0}}}}, {"energy_eV": 1000, "area_Å²": {"r²SCAN": 1.91, "LDA": 1.91, "PBE0": 1.91, "ωB97M-V": 1.91, "Hartree–Fock": 1.92, "ZBL": 1.9, "Kr–C": 1.78, "Molière": 2.09}, "formulas'_errors_in_%_of_r²SCAN's_area": {"ZBL": -0.6, "Kr–C": -7.2, "Molière": 9.1}, "nuclear_stopping": {"Ag on Cd": {"energy_in_the_laboratory_eV": 1960, "eV_Å²": {"r²SCAN": 1870.0, "ZBL": 1860.0}}, "Cd on Ag": {"energy_in_the_laboratory_eV": 2042, "eV_Å²": {"r²SCAN": 1950.0, "ZBL": 1940.0}}}}, {"energy_eV": 3000, "area_Å²": {"r²SCAN": 1.05, "LDA": 1.05, "PBE0": 1.05, "ωB97M-V": 1.05, "Hartree–Fock": 1.06, "ZBL": 1.03, "Kr–C": 0.966, "Molière": 1.14}, "formulas'_errors_in_%_of_r²SCAN's_area": {"ZBL": -2.5, "Kr–C": -8.2, "Molière": 8.7}, "nuclear_stopping": {"Ag on Cd": {"energy_in_the_laboratory_eV": 5879, "eV_Å²": {"r²SCAN": 3090.0, "ZBL": 3020.0}}, "Cd on Ag": {"energy_in_the_laboratory_eV": 6126, "eV_Å²": {"r²SCAN": 3220.0, "ZBL": 3140.0}}}}]}, "electronic_states": {"about": "In r²SCAN. The screening is the energy as a share of the bare nuclei's repulsion. The spin is the excess of electrons with one spin over those with the other, or 2S. Where S² is well over S(S + 1), the determinant mixes several spin states, and its spin needn't be the true ground state's. Other methods' spins are given where their lowest configuration's differs. A dipole is positive if the second atom's end is. The next configuration's energy is over the lowest's, and is given only where one that was run lies within 1 eV. It has to differ in its numbers of σ, π, δ or φ electrons, or of doubly filled orbitals.", "values": [{"distance_Å": 0.35, "screening": 0.094, "electrons": "36 σ, 38 π, 17 δ, 4 φ", "spin": 5, "S²": 8.78, "highest_filled_level_eV": -4.55, "dipole_D": -0.27, "starts_tried": 26}, {"distance_Å": 0.4, "screening": 0.074, "electrons": "36 σ, 37 π, 18 δ, 4 φ", "spin": 3, "S²": 3.76, "highest_filled_level_eV": -4.11, "dipole_D": -0.46, "spin_in_other_methods": {"Hartree–Fock": 5}, "next_configuration_eV": 0.35, "starts_tried": 26}, {"distance_Å": 0.45, "screening": 0.06, "electrons": "36 σ, 37 π, 19 δ, 3 φ", "spin": 3, "S²": 3.76, "highest_filled_level_eV": -4.51, "dipole_D": -0.59, "spin_in_other_methods": {"LDA": 1, "PBE0": 1, "ωB97M-V": 1, "Hartree–Fock": 5}, "next_configuration_eV": 0.01, "starts_tried": 30}, {"distance_Å": 0.5, "screening": 0.0496, "electrons": "37 σ, 38 π, 18 δ, 2 φ", "spin": 7, "S²": 15.76, "highest_filled_level_eV": -5.11, "dipole_D": -0.44, "next_configuration_eV": 0.72, "starts_tried": 33}, {"distance_Å": 0.6, "screening": 0.034, "electrons": "38 σ, 40 π, 17 δ", "spin": 1, "S²": 0.76, "highest_filled_level_eV": -4.27, "dipole_D": 0.44, "starts_tried": 18}, {"distance_Å": 0.7, "screening": 0.0226, "electrons": "38 σ, 41 π, 16 δ", "spin": 1, "S²": 0.76, "highest_filled_level_eV": -2.49, "dipole_D": 0.45, "starts_tried": 11}, {"distance_Å": 0.8, "screening": 0.0154, "electrons": "38 σ, 41 π, 16 δ", "spin": 1, "S²": 0.75, "highest_filled_level_eV": -4.41, "dipole_D": 0.31, "starts_tried": 12}, {"distance_Å": 0.9, "screening": 0.0108, "electrons": "37 σ, 42 π, 16 δ", "spin": 3, "S²": 3.77, "highest_filled_level_eV": -6.78, "dipole_D": -0.56, "spin_in_other_methods": {"MP2": 1, "CCSD(T)": 1}, "starts_tried": 13}, {"distance_Å": 1.0, "screening": 0.00778, "electrons": "37 σ, 42 π, 16 δ", "spin": 3, "S²": 3.76, "highest_filled_level_eV": -5.88, "dipole_D": -1.08, "next_configuration_eV": 0.88, "starts_tried": 15}, {"distance_Å": 1.1, "screening": 0.00559, "electrons": "37 σ, 42 π, 16 δ", "spin": 3, "S²": 3.76, "highest_filled_level_eV": -5.86, "dipole_D": -0.38, "starts_tried": 13}, {"distance_Å": 1.2, "screening": 0.00405, "electrons": "37 σ, 42 π, 16 δ", "spin": 3, "S²": 3.76, "highest_filled_level_eV": -5.14, "dipole_D": -0.4, "spin_in_other_methods": {"LDA": 1}, "next_configuration_eV": 0.01, "starts_tried": 14}, {"distance_Å": 1.3, "screening": 0.0029, "electrons": "38 σ, 41 π, 16 δ", "spin": 1, "S²": 0.76, "highest_filled_level_eV": -3.79, "dipole_D": -0.16, "next_configuration_eV": 0.49, "starts_tried": 15}, {"distance_Å": 1.4, "screening": 0.00203, "electrons": "39 σ, 40 π, 16 δ", "spin": 1, "S²": 0.76, "highest_filled_level_eV": -3.59, "dipole_D": 0.46, "next_configuration_eV": 0.3, "starts_tried": 12}, {"distance_Å": 1.5, "screening": 0.0014, "electrons": "39 σ, 40 π, 16 δ", "spin": 1, "S²": 0.76, "highest_filled_level_eV": -3.72, "dipole_D": 0.49, "next_configuration_eV": 0.69, "starts_tried": 6}, {"distance_Å": 1.6, "screening": 0.00095, "electrons": "39 σ, 40 π, 16 δ", "spin": 1, "S²": 0.76, "highest_filled_level_eV": -3.8, "dipole_D": 0.49, "next_configuration_eV": 0.95, "starts_tried": 6}, {"distance_Å": 1.8, "screening": 0.000412, "electrons": "39 σ, 40 π, 16 δ", "spin": 1, "S²": 0.76, "highest_filled_level_eV": -3.93, "dipole_D": 0.48, "starts_tried": 6}, {"distance_Å": 2.0, "screening": 0.00015, "electrons": "39 σ, 40 π, 16 δ", "spin": 1, "S²": 0.76, "highest_filled_level_eV": -4.04, "dipole_D": 0.47, "starts_tried": 6}, {"distance_Å": 2.2, "screening": 2.62e-05, "electrons": "39 σ, 40 π, 16 δ", "spin": 1, "S²": 0.76, "highest_filled_level_eV": -4.13, "dipole_D": 0.49, "starts_tried": 6}, {"distance_Å": 2.4, "screening": -2.8e-05, "electrons": "39 σ, 40 π, 16 δ", "spin": 1, "S²": 0.76, "highest_filled_level_eV": -4.21, "dipole_D": 0.54, "starts_tried": 6}, {"distance_Å": 2.6, "screening": -4.73e-05, "electrons": "39 σ, 40 π, 16 δ", "spin": 1, "S²": 0.76, "highest_filled_level_eV": -4.28, "dipole_D": 0.61, "starts_tried": 6}]}, "convergence_with_the_basis": [{"distance_Å": 0.5, "r²SCAN_eV": {"double_zeta": 3249.3, "triple_zeta": 3219.9, "quadruple_zeta": 3203.6}, "triple_over_quadruple_in_%": 0.5}, {"distance_Å": 1.0, "r²SCAN_eV": {"double_zeta": 257.8, "triple_zeta": 252.7, "quadruple_zeta": 251.5}, "triple_over_quadruple_in_%": 0.5}, {"distance_Å": 1.5, "r²SCAN_eV": {"double_zeta": 30.66, "triple_zeta": 30.29, "quadruple_zeta": 30.21}, "triple_over_quadruple_in_%": 0.3}, {"distance_Å": 2.0, "r²SCAN_eV": {"double_zeta": 2.479, "triple_zeta": 2.436, "quadruple_zeta": 2.429}, "triple_over_quadruple_in_%": 0.3}], "against_VASP": {"about": "How close VASP's PAW files can come. These are other runs than those above: r²SCAN without spin and with Fermi smearing of 0.3 eV, for the pair and its atoms, so that both codes treat spin and occupations alike. The values are free energies. VASP had its PBE-made files, a cubic box of 11 Å and the stated cutoff. Its error is against PySCF with all electrons, and includes those of its frozen cores, its overlapping spheres, its cutoff and its box, and that of PySCF's basis. The box's reached 3.5% in tests with Cs, at 3 eV. VASP's error is given as a percentage only where the all-electron repulsion is over 3 eV. A null is a run that didn't converge or finish, as VASP's may not where its spheres overlap far.", "values": [{"distance_Å": 1.0, "all_electrons_eV": 253.0, "VASP_eV": {"Ag and Cd at 400 eV": 139.6, "Ag_pv and Cd at 400 eV": 226.3, "Ag_sv_GW and Cd_sv_GW at 900 eV": 289.3}, "error_in_%": {"Ag and Cd at 400 eV": -44.8, "Ag_pv and Cd at 400 eV": -10.5, "Ag_sv_GW and Cd_sv_GW at 900 eV": 14.3}}, {"distance_Å": 1.1, "all_electrons_eV": 165.6, "VASP_eV": {"Ag and Cd at 400 eV": 93.57, "Ag_pv and Cd at 400 eV": 147.1, "Ag_sv_GW and Cd_sv_GW at 900 eV": 176.9}, "error_in_%": {"Ag and Cd at 400 eV": -43.5, "Ag_pv and Cd at 400 eV": -11.2, "Ag_sv_GW and Cd_sv_GW at 900 eV": 6.8}}, {"distance_Å": 1.2, "all_electrons_eV": 109.4, "VASP_eV": {"Ag and Cd at 400 eV": 65.07, "Ag_pv and Cd at 400 eV": 97.05, "Ag_sv_GW and Cd_sv_GW at 900 eV": 111.9}, "error_in_%": {"Ag and Cd at 400 eV": -40.5, "Ag_pv and Cd at 400 eV": -11.3, "Ag_sv_GW and Cd_sv_GW at 900 eV": 2.2}}, {"distance_Å": 1.3, "all_electrons_eV": 72.11, "VASP_eV": {"Ag and Cd at 400 eV": 46.71, "Ag_pv and Cd at 400 eV": 65.2, "Ag_sv_GW and Cd_sv_GW at 900 eV": 72.48}, "error_in_%": {"Ag and Cd at 400 eV": -35.2, "Ag_pv and Cd at 400 eV": -9.6, "Ag_sv_GW and Cd_sv_GW at 900 eV": 0.5}}, {"distance_Å": 1.4, "all_electrons_eV": 46.94, "VASP_eV": {"Ag and Cd at 400 eV": 33.9, "Ag_pv and Cd at 400 eV": 44.25, "Ag_sv_GW and Cd_sv_GW at 900 eV": 47.15}, "error_in_%": {"Ag and Cd at 400 eV": -27.8, "Ag_pv and Cd at 400 eV": -5.7, "Ag_sv_GW and Cd_sv_GW at 900 eV": 0.4}}, {"distance_Å": 1.5, "all_electrons_eV": 30.23, "VASP_eV": {"Ag and Cd at 400 eV": 24.34, "Ag_pv and Cd at 400 eV": 29.91, "Ag_sv_GW and Cd_sv_GW at 900 eV": 30.42}, "error_in_%": {"Ag and Cd at 400 eV": -19.5, "Ag_pv and Cd at 400 eV": -1.1, "Ag_sv_GW and Cd_sv_GW at 900 eV": 0.6}}, {"distance_Å": 1.6, "all_electrons_eV": 19.28, "VASP_eV": {"Ag and Cd at 400 eV": 17.03, "Ag_pv and Cd at 400 eV": 19.86, "Ag_sv_GW and Cd_sv_GW at 900 eV": 19.39}, "error_in_%": {"Ag and Cd at 400 eV": -11.7, "Ag_pv and Cd at 400 eV": 3.0, "Ag_sv_GW and Cd_sv_GW at 900 eV": 0.6}}, {"distance_Å": 1.8, "all_electrons_eV": 7.434, "VASP_eV": {"Ag and Cd at 400 eV": 7.427, "Ag_pv and Cd at 400 eV": 7.979, "Ag_sv_GW and Cd_sv_GW at 900 eV": 7.465}, "error_in_%": {"Ag and Cd at 400 eV": -0.1, "Ag_pv and Cd at 400 eV": 7.3, "Ag_sv_GW and Cd_sv_GW at 900 eV": 0.4}}, {"distance_Å": 2.0, "all_electrons_eV": 2.413, "VASP_eV": {"Ag and Cd at 400 eV": 2.554, "Ag_pv and Cd at 400 eV": 2.629, "Ag_sv_GW and Cd_sv_GW at 900 eV": 2.425}}, {"distance_Å": 2.2, "all_electrons_eV": 0.346, "VASP_eV": {"Ag and Cd at 400 eV": 0.411, "Ag_pv and Cd at 400 eV": 0.426, "Ag_sv_GW and Cd_sv_GW at 900 eV": 0.355}}, {"distance_Å": 2.4, "all_electrons_eV": -0.436, "VASP_eV": {"Ag and Cd at 400 eV": -0.409, "Ag_pv and Cd at 400 eV": -0.403, "Ag_sv_GW and Cd_sv_GW at 900 eV": -0.426}}]}, "notes_on_the_results": {"doubts": ["At 1.3 Å a coupled-cluster amplitude is over 0.25, so one determinant describes the pair poorly, and MP2 and CCSD(T) are less sure there."]}, "run_times": ["a free atom's levels in PySCF, in r²SCAN and then Hartree–Fock, to choose its frozen core, 2 runs (1 atoms): 3 to 4 s each on 16 vCPUs (AMD EPYC).", "all-electron runs of a free atom in PySCF: a search of its configurations in r²SCAN, and then LDA, PBE0, ωB97M-V, Hartree–Fock, MP2 and CCSD(T), 2 runs (1 atoms): 19 to 29 s each on 16 vCPUs (AMD EPYC, Intel Xeon).", "all-electron runs of the pair at each distance in PySCF: a search of its configurations in r²SCAN, and then LDA, PBE0, ωB97M-V, Hartree–Fock, MP2 and CCSD(T) (2 atoms): 4,835 s on 32 vCPUs (AMD EPYC).", "a search of the pair's configurations, in all-electron Hartree–Fock in PySCF (2 atoms): 1,147 s on 16 vCPUs (Intel Xeon).", "all-electron runs of a free atom in PySCF, from each high-spin filling of its s and d orbitals: r²SCAN, LDA, PBE0, ωB97M-V, Hartree–Fock, MP2 and CCSD(T) (1 atoms): 32 s on 16 vCPUs (Intel Xeon).", "all-electron r²SCAN single points without spin in PySCF, of the pair and its atoms (2 atoms): 118 s on 16 vCPUs (AMD EPYC)."]}